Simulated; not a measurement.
{"property": "capture of carriers at a defect's level", "host": "wurtzite AlN", "formula": "AlN", "space_group": "P6_3mc", "defect": "Ca on a site of Al next to Y on a site of Al", "symbol": "Ca_Al–Y_Al", "level": "(0/-1)", "series": ["Capture at the levels of Ca_Al–Y_Al in wurtzite AlN", "Capture at the (0/-1) level of Ca_Al in wurtzite AlN, alone and with a neighbouring defect", "Capture at the (0/-1) level of Y_Al in wurtzite AlN, alone and with a neighbouring defect"], "method": "Every value is calculated by DFT, and not measured, in our plane-wave PAW DFT code. Each is under its method's name: the screened hybrid HSE06; DD-r²SCAN, which is r²SCAN with a share of 1/ε∞ = 0.236 of unscreened exact exchange; the middle-range hybrid HISS; or plain r²SCAN, whose gap is too narrow. The cell has 160 sites, on r²SCAN's lattice, with one mean-value k-point and smooth cutoffs centred on 480 eV (HSE06 and HISS) and 510 eV (DD-r²SCAN and r²SCAN). Each charge's start came from a search of many sites, shapes and spins in r²SCAN and HSE06, on an earlier build. HSE06 relaxed those starts. To find two states that a downhill path joins, one charge's structure is then given the other charge and relaxed. Each method relaxed both states at those spins, and followed each along the line through the minima, with closed shells kept unpolarised. Lower electronic states were searched for at both minima's structures, and not at the other points. The points take a looser SCF tolerance than the default, which moved a test's energy by under 0.2 meV. Where the carrier leaves its orbital on the defect, the difference of the two curves is extended as a straight line. Levels have Kumagai and Oba's correction (Phys. Rev. B 89, 195205), and count from that method's own band edges. The ions beyond the cell are added, as a second vibration that a point charge displaces, to the relaxation energies, Huang–Rhys factors, light, barriers and cross-sections. Cross-sections follow Alkauskas, Yan and Van de Walle (Phys. Rev. B 90, 075202), on each method's anharmonic curves. All take HSE06's electron–phonon coupling with the bands within 26 meV of the edge, uncorrected for the cell's charge, and a point charge's Sommerfeld factor at HSE06's harmonic mean mass. That analysis is by our own code. There is no spin–orbit coupling, dispersion term, vibrational entropy or narrowing of the gap by vibrations.", "lab_check": {"result": "This kind missed most of the marks that were set before it was compared with measurements. Only its levels passed. The figures are HSE06's, mostly for Si, Ge and GaN, and no gate oxide or silicon nitride was checked.", "levels": "Passed in HSE06 and DD-r²SCAN, and missed in the other two. 55 of 57 were found, and missed by 0.13 eV on average (10% of the gap), and by up to 0.67. DD-r²SCAN's missed by 0.13, HISS's by 0.18 and r²SCAN's by 0.28. Differences within a host missed by 0.14 eV, which is 90% of their mean size, though those over 0.2 eV had the right sign in 93% of pairs. The only three in oxides (Ga₂O₃ and ZnO) were all about 0.4 eV too shallow (34 to 71% of their depth). HSE06's gaps of GaN and AlN are 8% too narrow, and the other hybrids' 5 to 16% too wide. Oxides' gaps may be further off.", "relaxation_energies": "Missed. 20 were too large by 0.17 eV on average (53% of the measured mean), as an offset and not a factor, and the other hybrids' were larger still. In GaN about 0.07 eV of that comes from how the measured ones are defined. Changes within a host were good to 28%, and those over 0.1 eV had the right sign in 96% of pairs. Ten phonon energies were 37% too low, largely as they leave out the ions beyond the cell.", "light": "Missed. All 16 energies were too low, by 0.45 eV on average (17%; DD-r²SCAN's missed by 12% and HISS's by 11%) and by up to 1.3 in ZnO, though changes over 0.2 eV within a host all had the right sign. Ten widths in GaN were within 11% on average, but their order was unreliable.", "cross_sections": "Missed badly. 30 of 44 got a value. The 16 that release under three times their relaxation energy were off by a median factor of 10, and by up to 10⁵. The other 14 were off by a median factor of about 6,000, and by up to 10¹⁰ or more, nearly all too low, as were all 7 at attractive centres.", "barriers": "Missed. The cross-sections' own had a value for only 11, which missed by 0.02 eV on average, or as much as their size. Of the 16 classical barriers on the curves, 8 were under 0.1 eV, and the rest were 0.12 to 2.3 eV. So a high barrier or a small cross-section here doesn't show that the real capture is slow."}, "known_error": "A random sample, of 69 levels of 25 defects, was repeated in HSE06 in a cell about twice as large, at one k-point. In gaps over 2 eV the levels moved by 0.3% of the gap on average, the relaxation energies by 1.5% of their mean and the barriers by 5% of theirs. In narrower gaps those were 1.3%, 7% and 27%, the last mostly in a few cases. Cross-sections typically moved under twofold, but at worst by over 10⁵ (in Ge). By the later, fuller set of those repeats, about one in nine distances between the minima, and one in seven Huang–Rhys factors, moved by 10% or more. Searching 26 crossings in all coordinates changed their barriers by about 20% of their mean, and lowered 5 by over 0.1 eV. In a small cell, VASP's HSE06 repeated 172 sums of the two relaxation energies to 0.3% of their mean in the wider gaps, and to 0.5% in the narrower. In one more it ended in another electronic state, and was 55% higher. A barrier that rests on an extended curve is rough. Searching 61 defects again, with three times the random moves, found a lower state at 7 of their 183 stable charges (4%).", "definitions": "Q is the mass-weighted distance along the straight line from the higher charge's minimum (x = 0) to the lower's (x = 1). A charge's relaxation energy is its energy at the other's structure above its own minimum. Its phonon energy is from the cell's curvature along Q about that minimum, and its Huang–Rhys factor counts the phonons in its relaxation. A barrier on the curves is the least classical energy at which the two states meet, with the carrier at its band's edge. Tunnelling or a crossing off the line can make a real activation energy far lower, and a repulsive centre's field adds to it. Marcus's is (released − λ)²/4λ, for the mean relaxation energy λ, where the two are within twofold. A capture is inverted if it releases more than the final charge's relaxation energy. Light's energies are vertical ones, between the level and that band's edge. They're given where they lie in the gap and both charges keep the carrier on the defect, and don't show that it glows. A width is at half height, for a Gaussian. It takes one vibration along the line for all those in the cell, and so is narrower than they would give wherever soft and stiff ones both take part. A cross-section is for direct capture by many phonons alone, into one final structure, and is the coefficient over √(3kT/m), with the density-of-states mass. It leaves out capture through excited or hydrogen-like states, other vibrations, Auger capture and light, so a real one can be far larger. The carrier is taken to be in its band, though many oxides trap holes by themselves. A host's atom between the sites, with an empty site beside it, has sometimes just swung aside by about 1 Å, with its bonds whole. A small v is a vacancy.", "notes_with_values_in_HSE06_unless_they_name_another_method": ["Some of these results are doubtful; see the notes after them."], "band_gap_eV": {"HSE06": 5.59, "DD-r²SCAN": 6.65, "HISS": 6.62, "r²SCAN": 4.91}, "level_above_valence_band_eV": {"HSE06": 1.07, "DD-r²SCAN": 1.61, "HISS": 1.51, "r²SCAN": 0.66}, "distance_between_the_minima_u½Å": {"HSE06": 1.49, "DD-r²SCAN": 1.49, "HISS": 1.48, "r²SCAN": 1.34}, "longest_move_of_an_atom_Å": {"HSE06": 0.12, "DD-r²SCAN": 0.13, "HISS": 0.14, "r²SCAN": 0.11}, "part_of_each_relaxation_energy_from_ions_beyond_the_cell_eV": 0.2, "states": [{"charge": 0, "net_spin_μB": 1, "structure_in_HSE06": "One Ca lies on a 4-fold site of Al, with 5 N at 2.16 to 2.75 Å. One Y lies on a 4-fold site of Al, with 5 N at 2.12 to 2.97 Å. Those two atoms are 3.25 Å apart.", "relaxation_energy_eV": {"HSE06": 0.65, "DD-r²SCAN": 0.81, "HISS": 0.89, "r²SCAN": 0.44}, "phonon_energy_meV": {"HSE06": 45, "DD-r²SCAN": 48, "HISS": 51, "r²SCAN": 37}, "Huang_Rhys_factor": {"HSE06": 12.0, "DD-r²SCAN": 14.0, "HISS": 15.0, "r²SCAN": 8.3}}, {"charge": -1, "net_spin_μB": 0, "structure_in_HSE06": "One Ca lies on a 4-fold site of Al, with 5 N at 2.17 to 2.83 Å. One Y lies on a 4-fold site of Al, with 5 N at 2.11 to 3.02 Å. Those two atoms are 3.20 Å apart.", "relaxation_energy_eV": {"HSE06": 0.82, "DD-r²SCAN": 0.89, "HISS": 0.94, "r²SCAN": 0.59}, "phonon_energy_meV": {"HSE06": 50, "DD-r²SCAN": 53, "HISS": 55, "r²SCAN": 43}, "Huang_Rhys_factor": {"HSE06": 14.0, "DD-r²SCAN": 15.0, "HISS": 15.0, "r²SCAN": 11.0}}], "electron_capture": {"reaction": "Ca_Al–Y_Al(0) + e⁻ → Ca_Al–Y_Al(-1)", "centre": "neutral", "energy_released_eV": {"HSE06": 4.52, "DD-r²SCAN": 5.04, "HISS": 5.1, "r²SCAN": 4.25}, "barrier_on_the_curves_eV": {"HSE06": "over 2.5", "DD-r²SCAN": "over 2.5", "HISS": "over 2.5", "r²SCAN": "over 2.5"}, "Marcus's_barrier_eV": {"HSE06": "over 2.5", "DD-r²SCAN": "over 2.5", "HISS": "over 2.5", "r²SCAN": "over 2.5"}, "emitted_light_eV": {"HSE06": 3.7, "DD-r²SCAN": 4.14, "HISS": 4.17, "r²SCAN": 3.66}, "its_width_at_0_K_eV": {"HSE06": 0.54, "DD-r²SCAN": 0.57, "HISS": 0.58, "r²SCAN": 0.48}, "absorbed_light_that_frees_the_carrier_eV": {"HSE06": 5.18, "DD-r²SCAN": 5.85, "HISS": 5.99, "r²SCAN": 4.69}, "doubts_on_the_cross_section": "In HSE06 the capture releases over three times its relaxation energy, where one vibration gives far too little, and other routes usually take over.", "direct_multiphonon_cross_section_at_300_K_cm²": {"HSE06": "under 1e-24", "DD-r²SCAN": "under 1e-24", "HISS": "under 1e-24", "r²SCAN": "under 1e-24"}, "in_HSE06": {"coupling_eV_per_u½Å": 0.0005, "coupling_taken_at": "Ca_Al–Y_Al(0)", "Sommerfeld_factor_at_300_K": 1.0}}, "hole_capture": {"reaction": "Ca_Al–Y_Al(-1) + h⁺ → Ca_Al–Y_Al(0)", "centre": "attractive", "energy_released_eV": {"HSE06": 1.07, "DD-r²SCAN": 1.61, "HISS": 1.51, "r²SCAN": 0.66}, "barrier_rests_on_an_extended_curve_in": "HSE06, DD-r²SCAN, HISS and r²SCAN", "barrier_on_the_curves_eV": {"HSE06": 0.06, "r²SCAN": 0.04}, "Marcus's_barrier_eV": {"HSE06": 0.04, "DD-r²SCAN": 0.17, "HISS": 0.1, "r²SCAN": 0.01}, "emitted_light_eV": {"HSE06": 0.42, "DD-r²SCAN": 0.8, "HISS": 0.62, "r²SCAN": 0.22}, "its_width_at_0_K_eV": {"DD-r²SCAN": 0.49}, "absorbed_light_that_frees_the_carrier_eV": {"HSE06": 1.89, "DD-r²SCAN": 2.5, "HISS": 2.45, "r²SCAN": 1.25}, "doubts_on_the_cross_section": "With the coupling at Ca_Al–Y_Al(-1) instead, HSE06 gives 2.2e-15 cm², though that coupling may be another orbital's. An attractive centre often captures much faster through its hydrogen-like states.", "direct_multiphonon_cross_section_at_300_K_cm²": {"HSE06": 7.8e-17, "DD-r²SCAN": 2.7e-18, "HISS": 2.1e-17, "r²SCAN": 1.2e-16}, "its_range_among_the_hybrids_in_decades": 1.5, "in_HSE06": {"coupling_eV_per_u½Å": 0.0015, "coupling_taken_at": "Ca_Al–Y_Al(0)", "Sommerfeld_factor_at_300_K": 16.0, "coefficient_at_300_K_cm³_per_s": 7.3e-10, "cross_section_cm²": {"150 K": 1.4e-16, "450 K": 6.1e-17}, "its_activation_energy_near_300_K_eV": -0.02}}, "agreement_between_methods": {"the_level_lies": {"in the gap's lower half": "HSE06, DD-r²SCAN, HISS and r²SCAN"}, "the_lower_barrier_on_the_curves_is": {"the hole's": "HSE06, DD-r²SCAN, HISS and r²SCAN"}, "the_electron's_capture_is": {"inverted": "HSE06, DD-r²SCAN, HISS and r²SCAN"}, "the_hole's_capture_is": {"inverted": "HSE06, DD-r²SCAN, HISS and r²SCAN"}, "range_of_λ_among_the_hybrids_as_percent_of_its_mean": 21}, "atoms_in_HSE06": {"orbital_that_takes_the_carrier": "By Löwdin's projections at x = 0.5 and one k-point, which can make like atoms differ, it has 62% on N5 (mostly p), 6% on N11 (mostly p), 5% on N3 (mostly p) and 5% on N10 (mostly p), and 3% on the half of the atoms that is furthest from the defect.", "bonds_and_near_distances_that_change_most_Å_from_0_to_-1": ["Al1–N5 1.942 → 1.833", "Al2–N5 1.906 → 1.823", "N8–Ca1 2.752 → 2.834", "N5–Al3 1.895 → 1.819", "N7–Y1 2.973 → 3.016", "Al3–N9 1.881 → 1.919"], "columns": "atom | place at x = 0, in Å from the defect's middle | move to x = 1, in Å | moments at x = 0 and 1, in μB | Bader charges likewise", "nearest_atoms": ["Ca1 | -0.04 -0.97 -1.30 | 0.07 0.05 0.07 | 0.07 0.00 | 1.43 1.42", "Y1 | 0.04 0.97 1.30 | -0.01 0.03 0.02 | 0.00 0.00 | 1.98 1.97", "N1 | 0.02 -1.12 0.91 | 0.01 0.03 0.08 | 0.00 0.00 | -2.24 -2.24", "N2 | 1.84 1.99 0.71 | 0.00 0.00 0.00 | 0.00 0.00 | -2.36 -2.36", "N3 | 1.85 -1.91 -1.78 | 0.02 -0.02 -0.01 | 0.02 0.00 | -2.37 -2.39", "N4 | -1.77 1.99 0.71 | -0.01 0.00 -0.01 | 0.00 0.00 | -2.36 -2.36", "N5 | -1.92 -1.98 -1.83 | 0.10 0.05 0.03 | 0.64 0.00 | -1.80 -2.39", "N6 | 0.03 0.94 3.51 | 0.00 0.01 0.02 | 0.00 0.00 | -2.37 -2.37", "N7 | 0.03 1.22 -1.66 | 0.00 0.04 -0.02 | 0.01 0.00 | -2.38 -2.40", "N8 | 0.02 -0.85 -4.05 | 0.01 0.01 -0.02 | 0.01 0.00 | -2.47 -2.48", "Al1 | -1.59 -1.79 -3.73 | 0.00 0.00 0.12 | 0.02 0.00 | 2.48 2.48", "Al2 | -1.57 -3.68 -1.05 | -0.02 0.09 -0.05 | 0.02 0.00 | 2.48 2.48", "Al3 | -3.20 -0.81 -1.06 | 0.07 -0.07 -0.05 | 0.02 0.00 | 2.48 2.48", "N9 | -3.08 -0.85 0.82 | 0.00 0.00 -0.01 | 0.00 0.00 | -2.48 -2.49", "N10 | -3.12 -4.47 -1.69 | -0.01 -0.02 0.01 | 0.05 0.00 | -2.45 -2.49", "N11 | -4.66 -1.76 -1.69 | -0.02 0.01 0.01 | 0.06 0.00 | -2.44 -2.49", "N12 | 4.75 -1.75 -1.68 | 0.00 0.00 0.00 | 0.01 0.00 | -2.48 -2.49"]}, "curves_in_HSE06": {"columns": "x | Q in u½Å | the cell's energy in eV above its own minimum, of Ca_Al–Y_Al(0) | of Ca_Al–Y_Al(-1). Brackets mark a point that the curve leaves out, as one charge's electrons are changing their state there or before it, and a dash one that wasn't obtained.", "points": ["-2.26 | -3.36 | 2.586 | 5.750", "-1.63 | -2.44 | 1.390 | 3.912", "-1.06 | -1.58 | 0.594 | 2.475", "-0.51 | -0.77 | 0.142 | 1.382", "0.00 | 0.00 | 0.000 | 0.620", "0.25 | 0.37 | 0.033 | 0.354", "0.50 | 0.75 | 0.131 | 0.159", "0.75 | 1.12 | 0.283 | 0.040", "1.00 | 1.49 | (0.455) | 0.000", "1.47 | 2.19 | (0.732) | 0.146", "1.95 | 2.90 | – | 0.608", "2.42 | 3.61 | – | 1.407", "2.92 | 4.35 | – | 2.607"]}, "host_crystal": {"primitive_cell_Å": ["3.1071 0.0000 0.0000", "-1.5536 2.6908 0.0000", "0.0000 0.0000 4.9789"], "supercell_matrix": [[-4, 0, 0], [1, -2, 2], [2, 5, 0]], "nearest_image_Å": 12.4, "means_over_directions_in_r²SCAN": {"optical_permittivity": 4.24, "static_permittivity": 8.23, "mean_longitudinal_optical_phonon_meV": 113}, "masses_of_one_band_and_valley_in_HSE06": {"electron": {"density_of_states": 0.3, "harmonic_mean": 0.3}, "hole": {"density_of_states": 1.6, "harmonic_mean": 0.64}}}, "notes_on_the_results": {"notes_with_values_in_HSE06_unless_they_name_another_method": ["In the search for starts this pair at 0 and -1 lay above its separated parts at every Fermi level, so there it isn't bound, and would last only while they can't move.", "In HSE06 the carrier changes its orbital on the defect between the minima. The curves keep to one orbital, so barriers beyond that change are less sure."]}, "run_times": ["HSE06 relaxation and search for lower electronic states in our DFT code, 3 runs (160 atoms): 18 to 20 s each on one H100.", "HSE06 in our DFT code: both charges' relaxations, the points of both curves, and the searches for lower electronic states (160 atoms): 120 s on one H100.", "HSE06 relaxation of the perfect supercell, and band edges in the primitive cell, in our DFT code (160 atoms): 16 s on one H200.", "HSE06 electron–phonon couplings with the band edges in our DFT code (160 atoms): 86 s on one H100.", "DD-r²SCAN in our DFT code: both charges' relaxations, the points of both curves, and the searches for lower electronic states (160 atoms): 175 s on one H100.", "DD-r²SCAN relaxation of the perfect supercell, and band edges in the primitive cell, in our DFT code (160 atoms): 17 s on one H200.", "HISS in our DFT code: both charges' relaxations, the points of both curves, and the searches for lower electronic states (160 atoms): 194 s on one H100.", "HISS relaxation of the perfect supercell, and band edges in the primitive cell, in our DFT code (160 atoms): 34 s on one H200.", "r²SCAN in our DFT code: both charges' relaxations, the points of both curves, and the searches for lower electronic states (160 atoms): 540 s on 32 vCPUs (AMD EPYC 9755).", "r²SCAN relaxation of the perfect supercell, and band edges in the primitive cell, in our DFT code (160 atoms): 12 s on one H200."]}